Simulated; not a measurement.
{"formula": "Nb4Co2C", "space_group": "Fd-3m", "property": "magnetocrystalline anisotropy and orbital moments", "method": {"name": "r²SCAN with spin–orbit coupling, by second variation with a local stand-in for r²SCAN's exchange–correlation kernel in the spins' response", "program": "dft", "known_error": "We haven't tested its orbital moments against measurements."}, "notes": ["Orbital moments are means over a site's atoms, within atomic spheres, in second variation, and positive where parallel to the atom's spin.", "The finest k-mesh has 125 points, with 215 empty bands and a smearing of 0.1 eV.", "An element's sites are numbered as they come in the structure.", "The remaining notes are on the crystal's structure and ground state.", "r²SCAN puts the magnetic metals Cr, Fe and Co too low in energy beside many of their compounds, so one that has been made can seem unstable, most of all where that element is among its competing phases.", "r²SCAN can give a metal moments that are too large, or that the real one lacks, and can choose the wrong order."], "values": {"anisotropy_constant_MJ_per_m3": null, "spin_magnetisation_T": 0.42, "orbital_moments_μB": {"spins along a": {"Nb1": -0.003, "Nb2": -0.005, "Co": 0.091}}}, "structure": {"origin_choice": 2, "cell": {"a": 11.683}, "sites": [["Nb", "16c", 0, 0, 0], ["Nb", "48f", 0.4391, 0.125, 0.125], ["Co", "32e", 0.2071, 0.2071, 0.2071], ["C", "16d", 0.5, 0.5, 0.5]], "relaxed_in": "r²SCAN", "starting_structure": "a calculated one from the Materials Project"}, "ground_state": {"method": "r²SCAN", "program": "dft", "energy_above_hull_meV_per_atom": 25, "magnetic_order": "ferromagnetic"}, "notes_on_the_results": {"notes": ["Spin–orbit coupling is added to the collinear state by second variation. In r²SCAN the spin moments within atomic spheres are Nb1 −0.04, Nb2 0.14, Co 1.53 μB.", "The crystal and its order are cubic, so to second order in the coupling no direction is favoured. The fourth-order constant that is left isn't calculated. In a metal it is usually some hundredths of a MJ/m³, but can be much more where an atom has a large orbital moment."]}, "run_times": {"this_property": ["r²SCAN single point with force-theorem magnetic anisotropy (28 atoms, 5×5×5 k-mesh, spin-polarised): 89 s on 16 vCPUs (AMD EPYC)."]}}